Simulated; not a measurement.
{"formula": "AlH2Cl3", "space_group": "Cmcm", "property": "spin–orbit splittings at the band edges", "method": {"name": "r²SCAN with spin–orbit coupling", "program": "dft", "known_error": "In our tests on 11 semiconductors with no atom heavier than tellurium, r²SCAN's split-off energies were typically 5% under the measured ones (in Carrier and Wei, arXiv:cond-mat/0403409), while its gaps are usually too narrow, and its spin splittings have had only one test against measurement (Sakano et al., arXiv:1205.3005)."}, "notes": ["The bands, and so the gap, were made self-consistent with spin–orbit coupling, with no atom moved.", "The crystal has an inversion, which with time reversal keeps every level twofold, so no band's spins are split.", "Coordinates of k are in the reciprocal axes of the conventional cell.", "The remaining notes are on the crystal's structure and ground state.", "The gap of a halide in r²SCAN+rVV10 is typically 25 to 35% too narrow, by our tests."], "caution": "The crystal's structure or ground state is in some doubt; see the notes after the results.", "structure": {"cell": {"a": 6.743, "b": 10.934, "c": 6.403}, "sites": [["Al", "4c", 0, 0.0555, 0.25], ["H", "8g", 0.0554, 0.7641, 0.25], ["Cl", "4c", 0, 0.2476, 0.25], ["Cl", "8e", 0.2285, 0, 0]], "relaxed_in": "r²SCAN+rVV10", "starting_structure": "a calculated one from the Alexandria database"}, "values": {"r²SCAN_gap_without_the_coupling_eV": 4.93, "r²SCAN_gap_with_the_coupling_eV": 4.93, "valence_top_at": "zone-boundary point k = (0, 1, 0)", "conduction_bottom_at": "near k = (0, 0.67, 0)", "valence_spin_splitting_meV": 0, "valence_spin_splitting_coefficient_α_eV_Å": 0, "conduction_spin_splitting_meV": 0, "conduction_spin_splitting_coefficient_α_eV_Å": 0}, "ground_state": {"method": "r²SCAN+rVV10", "program": "dft", "energy_above_hull_meV_per_atom": 54, "magnetic_order": "none"}, "notes_on_the_results": {"notes": ["Without the coupling, neither edge is a threefold level that lies clear of the other bands, so no split-off energy is given.", "The remaining notes are on the crystal's structure and ground state.", "The crystal's relaxation moved far from the starting structure."]}, "run_times": {"this_property": ["r²SCAN single point, 2 runs (12 atoms): 7 s (48 k-points) and 8 s (180 k-points) on 4 vCPUs (Intel Xeon).", "r²SCAN single point with band energies, 2 runs (12 atoms, 48 k-points): 8 s (bands at 71 k-points) and 10 s (bands at 11 k-points) on 4 vCPUs (Intel Xeon).", "r²SCAN+SOC single point with band energies (12 atoms, 48 k-points, with a search for the band edges over many further k-points): 4 s on 16 vCPUs (AMD EPYC).", "Together these used 3.3 vCPU-minutes."]}}